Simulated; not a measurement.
{"formula": "SrAg2SiSe4", "space_group": "I222", "property": "refractive index and optical absorption", "method": {"name": "r²SCAN+rVV10 by independent particles, moved to HSE06's gap, without excitons, local fields, phonons or spin–orbit coupling", "program": "dft", "known_error": "In our tests on 54 crystals with direct gaps over 1.2 eV, it missed the refractive index measured below the gap by 3% on average, while Abbe numbers were about a quarter too high, and absorption near the edge was often only half the measured."}, "notes": ["The onsets share the error of HSE06's gap. In our tests on 80 compounds of Cu or Ag, HSE06 missed the measured gap by 0.35 eV on average, and was usually too narrow.", "Coordinates of k are in the reciprocal axes of the conventional cell.", "The remaining notes are on the crystal's structure and ground state.", "r²SCAN+rVV10 puts Cu's and Ag's filled d levels too high, so such a compound's gap is typically 0.6 to 1.1 eV too narrow, and can close."], "caution": "Some of these results are doubtful; see the notes after them.", "values": {"refractive_index_at_long_wavelengths": 2.6, "electronic_permittivity": 6.75, "refractive_index_at_589_nm": 2.84, "refractive_index_at_589_nm_by_polarisation": {"along a": 2.97, "along b": 2.89, "along c": 2.66}, "birefringence_at_long_wavelengths": 0.213, "birefringence_at_589_nm": 0.307, "abbe_number": null, "onset_of_direct_absorption_at_1_per_μm_eV": 2.35, "onset_above_band_gap_eV": 1.38, "onset_of_direct_absorption_at_10_per_μm_eV": 3.07, "direct_absorption_at_589_nm_per_μm": 0.46, "efficiency_of_an_ideal_solar_cell_0.5_μm_thick_by_direct_absorption_percent": 7.5}, "structure": {"cell": {"a": 7.057, "b": 7.105, "c": 7.842}, "sites": [["Ag", "4i", 0, 0, 0.3091], ["Sr", "2b", 0.5, 0, 0], ["Si", "2d", 0, 0.5, 0], ["Se", "8k", 0.1868, 0.3097, 0.1624]], "relaxed_in": "r²SCAN+rVV10", "starting_structure": "a calculated one, made by putting other elements into a structure from the Materials Project or the Crystallography Open Database and relaxing it with the learned potential PET-OMat"}, "ground_state": {"method": "r²SCAN+rVV10", "program": "dft", "energy_above_hull_meV_per_atom": 0, "magnetic_order": "none"}, "notes_on_the_results": {"notes": ["Every transition is moved up by 0.48 eV, which makes the least direct gap 1.34 eV, as in HSE06. The band gap in HSE06 is 0.97 eV, and without phonons nothing is absorbed between the two.", "The transition across r²SCAN+rVV10's least direct gap, at the zone-boundary point k = (0, 0, 1), is weak: its Kane energy 2|p|²/m is 0.06 eV, as a mean over polarisations (0.00 along a, 0.00 along b and 0.17 along c). The first transition at that point whose mean Kane energy is 1 eV or more lies 1.59 eV higher.", "Direct absorption that is under 1 per μm, but can still matter in a thick piece, begins at the least direct gap of 1.34 eV.", "Some polarisation reaches 1 per μm at 2.20 eV, and at 2.46 eV all of them do, a spread of 0.26 eV. By axis, it is first reached at 2.20 eV along a, 2.46 eV along b and 2.46 eV along c.", "Up to 8 eV, the mean ε₂, smoothed, has peaks of 10 at 4.8 eV and 9.2 at 5.9 eV.", "Light of 589 nm lies above the direct gap, so the index there is the real part of a complex one, which we haven't tested and which can change fast with the wavelength. The mean index rises by 0.2315 from 656 to 486 nm, for an Abbe number of 8.0, which doesn't count, since the crystal absorbs at or near those wavelengths.", "Sunlight (AM1.5G) offers 49.9 mA/cm² above the band gap of 0.97 eV, of which a film 500 nm thick on a mirror, with no reflection at its front, absorbs 12.7 by direct transitions. With only the radiative loss of a perfect absorber with that gap, a film's efficiency would be 7.5%. With so indirect a gap a real film also absorbs with a phonon's help, as silicon does, and could be far more efficient."]}, "run_times": {"this_property": ["HSE06 single point (8 atoms, 96 k-points): 23 s on 16 vCPUs (AMD EPYC).", "HSE06 single point (8 atoms, 96 k-points): 18 min on 16 vCPUs (AMD EPYC).", "r²SCAN+rVV10 single point with independent-particle optics, 2 runs (8 atoms, 192 k-points): 42 s (1 k-point for the optics, 18 empty bands) and 22 min (42 empty bands) on 4 vCPUs (AMD EPYC).", "Together these used 6.3 vCPU-hours."]}}